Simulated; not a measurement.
{"material": "amorphous Al₀.₉Si₀.₁O₀.₉₄N₀.₄ on 4H-SiC", "family": "amorphous insulators on GaN and silicon carbide", "design": {"channel": "4H-SiC", "host": "Al", "guest": "Si", "share": 0.1, "nitrogen": 0.3}, "what": "one periodic stack of amorphous Al₀.₉Si₀.₁O₀.₉₄N₀.₄ and 4H-SiC(0001), with two interfaces", "formula": "Al46C120H24N24O55Si125", "method": "Quenched from the melt with the learned potential PET-MAD, and partly relaxed in r²SCAN with the channel's inner planes held. The barriers use this stack's line-up, HSE06 edges for the channel, and dielectric-dependent PBE0 edges for the vibrating glass. The channel is two mirrored halves, whose backs are capped with hydrogen and face each other across a gap.", "check_against_measurements": {"summary": "Barriers for holes were compared with 18 photoemission values from three groups, mostly of simple oxides on GaN. A change of insulator within one group's values was 0.63 eV off, against 1.03 eV for predicting no change, but among the metal oxides alone it was hardly better than predicting no change. Barriers for electrons failed the same check (1.6 eV off, no better than no change), and oxynitrides, the interface's own dipole and the other properties are unchecked.", "properties": {"barrier for holes": {"bar": "missed, with an error in a change of 0.63 eV, where 0.5 was allowed and predicting no change gives 1.03", "least_change_taken_as_resolved": "0.65 eV"}}, "failed": {"barrier for electrons": "an error in a change of 1.63 eV, against a bar of 0.50 and 1.60 for predicting no change"}}, "known_limit": "Against 12 measured cases on GaN and SiC, ten of this method's conduction edges were within about 0.8 eV, as often high as low. MgO's was about 3 eV too low, and that of an oxide of Al and Ti 1.5 eV too high. So a change in the barrier for electrons between insulators was no better than predicting none.", "caveats": ["By our own rule, a cell is partly crystallised if its cations' strongest Bragg peak is over half a perfect crystal's. Glassy ones have 0.15 to 0.4 of it, and some lie between.", "The hybrid's gaps of these glasses can miss those of real films by about 2 eV either way. Silica's is 9.9 eV against a measured 8.9 (Afanas'ev and Stesmans, 2000), and MgO's barriers on GaN are 2.3 eV for holes and 0.1 for electrons, against a measured 1.2 and 2.8 (Supardan and colleagues, 2019)."], "against_photoemission": "This very pair wasn't compared. In the check's Al₂O₃ on 4H-SiC, the insulator's conduction edge over the channel's valence edge is 0.82 eV below one group's measured value, and the barrier for holes is 0.71 eV above one group's measured value. Nitrogen moves the valence edge, and this design may miss by another amount.", "quench_ps": 13.8, "partly_crystallised": false, "strongest_bragg_peak_of_the_cations": 0.172, "barriers_ev": {"electrons": 0.716, "holes": 1.759}, "r2scan_gap_at_one_k_point_ev": 1.803, "largest_force_left_ev_angstrom": 0.066, "structure_from_learned_potential": {"lattice_angstrom": [[9.228, 5.328, 0.0], [-9.228, 5.328, 0.0], [0.0, 0.0, 44.524]], "sites_fractional": [["Si", 0.0092, 0.5059, 0.6163], ["Si", 0.173, 0.8359, 0.6135], ["Si", 0.998, 0.9941, 0.6181], ["Si", 0.169, 0.33, 0.6188], ["Si", 0.3418, 0.6687, 0.6145], ["Si", 0.3339, 0.161, 0.6166], ["Si", 0.509, 0.5012, 0.6174], ["Si", 0.6688, 0.8369, 0.6143], ["Si", 0.5065, 0.0062, 0.6147], ["Si", 0.675, 0.3391, 0.6167], ["Si", 0.8358, 0.6702, 0.615], ["Si", 0.838, 0.1744, 0.6142], ["C", 0.1739, 0.669, 0.6011], ["C", 0.3386, 0.0016, 0.6005], ["C", 0.1664, 0.1631, 0.6036], ["C", 0.3374, 0.4972, 0.6028], ["C", 0.5035, 0.8375, 0.6007], ["C", 0.5026, 0.3318, 0.603], ["C", 0.6694, 0.6697, 0.601], ["C", 0.8369, 0.0038, 0.6021], ["C", 0.6714, 0.1723, 0.6006], ["C", 0.84, 0.5049, 0.6018], ["C", 0.0032, 0.8345, 0.6012], ["C", 0.0071, 0.3375, 0.602], ["Si", 0.1675, 0.6665, 0.5588], ["Si", 0.3344, 0.0006, 0.5585], ["Si", 0.1663, 0.1661, 0.5601], ["Si", 0.3337, 0.4986, 0.5598], ["Si", 0.5003, 0.834, 0.5586], ["Si", 0.5002, 0.333, 0.5598], ["Si", 0.6666, 0.6667, 0.5589], ["Si", 0.8343, 0.0007, 0.5592], ["Si", 0.6673, 0.168, 0.5587], ["Si", 0.8345, 0.5007, 0.5593], ["Si", 0.0002, 0.8338, 0.5589], ["Si", 0.0017, 0.3343, 0.5594], ["C", 0.1667, 0.5, 0.5449], ["C", 0.3333, 0.8333, 0.5449], ["C", 0.1667, 1.0, 0.5449], ["C", 0.3333, 0.3333, 0.5449], ["C", 0.5, 0.6667, 0.5449], ["C", 0.5, 0.1667, 0.5449], ["C", 0.6667, 0.5, 0.5449], ["C", 0.8333, 0.8333, 0.5449], ["C", 0.6667, 1.0, 0.5449], ["C", 0.8333, 0.3333, 0.5449], ["C", 0.0, 0.6667, 0.5449], ["C", 0.0, 0.1667, 0.5449], ["Si", 0.1667, 0.5, 0.5024], ["Si", 0.3333, 0.8333, 0.5024], ["Si", 0.1667, 1.0, 0.5024], ["Si", 0.3333, 0.3333, 0.5024], ["Si", 0.5, 0.6667, 0.5024], ["Si", 0.5, 0.1667, 0.5024], ["Si", 0.6667, 0.5, 0.5024], ["Si", 0.8333, 0.8333, 0.5024], ["Si", 0.6667, 1.0, 0.5024], ["Si", 0.8333, 0.3333, 0.5024], ["Si", 0.0, 0.6667, 0.5024], ["Si", 0.0, 0.1667, 0.5024], ["C", 0.1667, 0.6667, 0.4882], ["C", 0.3333, 0.0, 0.4882], ["C", 0.1667, 0.1667, 0.4882], ["C", 0.3333, 0.5, 0.4882], ["C", 0.5, 0.8333, 0.4882], ["C", 0.5, 0.3333, 0.4882], ["C", 0.6667, 0.6667, 0.4882], ["C", 0.8333, 0.0, 0.4882], ["C", 0.6667, 0.1667, 0.4882], ["C", 0.8333, 0.5, 0.4882], ["C", 0.0, 0.8333, 0.4882], ["C", 0.0, 0.3333, 0.4882], ["Si", 0.1667, 0.6667, 0.4458], ["Si", 0.3333, 0.0, 0.4458], ["Si", 0.1667, 0.1667, 0.4458], ["Si", 0.3333, 0.5, 0.4458], ["Si", 0.5, 0.8333, 0.4458], ["Si", 0.5, 0.3333, 0.4458], ["Si", 0.6667, 0.6667, 0.4458], ["Si", 0.8333, 0.0, 0.4458], ["Si", 0.6667, 0.1667, 0.4458], ["Si", 0.8333, 0.5, 0.4458], ["Si", 0.0, 0.8333, 0.4458], ["Si", 0.0, 0.3333, 0.4458], ["C", 1.0, 0.5, 0.4318], ["C", 0.1667, 0.8333, 0.4318], ["C", 0.0, 0.0, 0.4318], ["C", 0.1667, 0.3333, 0.4318], ["C", 0.3333, 0.6667, 0.4318], ["C", 0.3333, 0.1667, 0.4318], ["C", 0.5, 0.5, 0.4318], ["C", 0.6667, 0.8333, 0.4318], ["C", 0.5, 1.0, 0.4318], ["C", 0.6667, 0.3333, 0.4318], ["C", 0.8333, 0.6667, 0.4318], ["C", 0.8333, 0.1667, 0.4318], ["Si", 1.0, 0.5, 0.3893], ["Si", 0.1667, 0.8333, 0.3893], ["Si", 0.0, 0.0, 0.3893], ["Si", 0.1667, 0.3333, 0.3893], ["Si", 0.3333, 0.6667, 0.3893], ["Si", 0.3333, 0.1667, 0.3893], ["Si", 0.5, 0.5, 0.3893], ["Si", 0.6667, 0.8333, 0.3893], ["Si", 0.5, 1.0, 0.3893], ["Si", 0.6667, 0.3333, 0.3893], ["Si", 0.8333, 0.6667, 0.3893], ["Si", 0.8333, 0.1667, 0.3893], ["C", 0.1667, 0.6667, 0.3751], ["C", 0.3333, 0.0, 0.3751], ["C", 0.1667, 0.1667, 0.3751], ["C", 0.3333, 0.5, 0.3751], ["C", 0.5, 0.8333, 0.3751], ["C", 0.5, 0.3333, 0.3751], ["C", 0.6667, 0.6667, 0.3751], ["C", 0.8333, 0.0, 0.3751], ["C", 0.6667, 0.1667, 0.3751], ["C", 0.8333, 0.5, 0.3751], ["C", 0.0, 0.8333, 0.3751], ["C", 0.0, 0.3333, 0.3751], ["H", 0.1667, 0.6667, 0.3511], ["H", 0.3333, 0.0, 0.3511], ["H", 0.1667, 0.1667, 0.3511], ["H", 0.3333, 0.5, 0.3511], ["H", 0.5, 0.8333, 0.3511], ["H", 0.5, 0.3333, 0.3511], ["H", 0.6667, 0.6667, 0.3511], ["H", 0.8333, 0.0, 0.3511], ["H", 0.6667, 0.1667, 0.3511], ["H", 0.8333, 0.5, 0.3511], ["H", 0.0, 0.8333, 0.3511], ["H", 0.0, 0.3333, 0.3511], ["Si", 0.9907, 0.4938, 0.9987], ["Si", 0.1625, 0.8325, 0.0022], ["Si", 0.9935, 0.9989, 0.0004], ["Si", 0.1673, 0.3371, 0.0002], ["Si", 0.3337, 0.6695, 0.999], ["Si", 0.3302, 0.1698, 0.0029], ["Si", 0.4982, 0.5073, 0.0013], ["Si", 0.6622, 0.8424, 0.9982], ["Si", 0.4945, 0.0044, 0.999], ["Si", 0.6649, 0.3449, 0.9972], ["Si", 0.8322, 0.6713, 0.0017], ["Si", 0.8409, 0.17, 0.0019], ["C", 0.1619, 0.6639, 0.0125], ["C", 0.3294, 0.0018, 0.0152], ["C", 0.1617, 0.1678, 0.0143], ["C", 0.331, 0.5022, 0.0145], ["C", 0.4966, 0.8382, 0.014], ["C", 0.4981, 0.3374, 0.0139], ["C", 0.6661, 0.6739, 0.014], ["C", 0.8303, 0.9997, 0.015], ["C", 0.6684, 0.1738, 0.0112], ["C", 0.8309, 0.5033, 0.014], ["C", 0.9981, 0.8357, 0.0149], ["C", 0.0031, 0.338, 0.0151], ["Si", 0.1658, 0.6656, 0.056], ["Si", 0.333, 0.9999, 0.0572], ["Si", 0.1653, 0.1669, 0.0569], ["Si", 0.3328, 0.5003, 0.0567], ["Si", 0.4998, 0.8343, 0.0561], ["Si", 0.5004, 0.3343, 0.0566], ["Si", 0.6666, 0.6685, 0.0565], ["Si", 0.8323, 0.9992, 0.0569], ["Si", 0.667, 0.1683, 0.0554], ["Si", 0.8327, 0.5, 0.0564], ["Si", 0.9994, 0.8337, 0.0572], ["Si", 0.001, 0.3346, 0.057], ["C", 0.1667, 0.5, 0.0706], ["C", 0.3333, 0.8333, 0.0706], ["C", 0.1667, 1.0, 0.0706], ["C", 0.3333, 0.3333, 0.0706], ["C", 0.5, 0.6667, 0.0706], ["C", 0.5, 0.1667, 0.0706], ["C", 0.6667, 0.5, 0.0706], ["C", 0.8333, 0.8333, 0.0706], ["C", 0.6667, 1.0, 0.0706], ["C", 0.8333, 0.3333, 0.0706], ["C", 0.0, 0.6667, 0.0706], ["C", 0.0, 0.1667, 0.0706], ["Si", 0.1667, 0.5, 0.1131], ["Si", 0.3333, 0.8333, 0.1131], ["Si", 0.1667, 1.0, 0.1131], ["Si", 0.3333, 0.3333, 0.1131], ["Si", 0.5, 0.6667, 0.1131], ["Si", 0.5, 0.1667, 0.1131], ["Si", 0.6667, 0.5, 0.1131], ["Si", 0.8333, 0.8333, 0.1131], ["Si", 0.6667, 1.0, 0.1131], ["Si", 0.8333, 0.3333, 0.1131], ["Si", 0.0, 0.6667, 0.1131], ["Si", 0.0, 0.1667, 0.1131], ["C", 0.1667, 0.6667, 0.1273], ["C", 0.3333, 0.0, 0.1273], ["C", 0.1667, 0.1667, 0.1273], ["C", 0.3333, 0.5, 0.1273], ["C", 0.5, 0.8333, 0.1273], ["C", 0.5, 0.3333, 0.1273], ["C", 0.6667, 0.6667, 0.1273], ["C", 0.8333, 0.0, 0.1273], ["C", 0.6667, 0.1667, 0.1273], ["C", 0.8333, 0.5, 0.1273], ["C", 0.0, 0.8333, 0.1273], ["C", 0.0, 0.3333, 0.1273], ["Si", 0.1667, 0.6667, 0.1697], ["Si", 0.3333, 0.0, 0.1697], ["Si", 0.1667, 0.1667, 0.1697], ["Si", 0.3333, 0.5, 0.1697], ["Si", 0.5, 0.8333, 0.1697], ["Si", 0.5, 0.3333, 0.1697], ["Si", 0.6667, 0.6667, 0.1697], ["Si", 0.8333, 0.0, 0.1697], ["Si", 0.6667, 0.1667, 0.1697], ["Si", 0.8333, 0.5, 0.1697], ["Si", 0.0, 0.8333, 0.1697], ["Si", 0.0, 0.3333, 0.1697], ["C", 1.0, 0.5, 0.1837], ["C", 0.1667, 0.8333, 0.1837], ["C", 0.0, 0.0, 0.1837], ["C", 0.1667, 0.3333, 0.1837], ["C", 0.3333, 0.6667, 0.1837], ["C", 0.3333, 0.1667, 0.1837], ["C", 0.5, 0.5, 0.1837], ["C", 0.6667, 0.8333, 0.1837], ["C", 0.5, 1.0, 0.1837], ["C", 0.6667, 0.3333, 0.1837], ["C", 0.8333, 0.6667, 0.1837], ["C", 0.8333, 0.1667, 0.1837], ["Si", 1.0, 0.5, 0.2262], ["Si", 0.1667, 0.8333, 0.2262], ["Si", 0.0, 0.0, 0.2262], ["Si", 0.1667, 0.3333, 0.2262], ["Si", 0.3333, 0.6667, 0.2262], ["Si", 0.3333, 0.1667, 0.2262], ["Si", 0.5, 0.5, 0.2262], ["Si", 0.6667, 0.8333, 0.2262], ["Si", 0.5, 1.0, 0.2262], ["Si", 0.6667, 0.3333, 0.2262], ["Si", 0.8333, 0.6667, 0.2262], ["Si", 0.8333, 0.1667, 0.2262], ["C", 0.1667, 0.6667, 0.2404], ["C", 0.3333, 0.0, 0.2404], ["C", 0.1667, 0.1667, 0.2404], ["C", 0.3333, 0.5, 0.2404], ["C", 0.5, 0.8333, 0.2404], ["C", 0.5, 0.3333, 0.2404], ["C", 0.6667, 0.6667, 0.2404], ["C", 0.8333, 0.0, 0.2404], ["C", 0.6667, 0.1667, 0.2404], ["C", 0.8333, 0.5, 0.2404], ["C", 0.0, 0.8333, 0.2404], ["C", 0.0, 0.3333, 0.2404], ["H", 0.1667, 0.6667, 0.2644], ["H", 0.3333, 0.0, 0.2644], ["H", 0.1667, 0.1667, 0.2644], ["H", 0.3333, 0.5, 0.2644], ["H", 0.5, 0.8333, 0.2644], ["H", 0.5, 0.3333, 0.2644], ["H", 0.6667, 0.6667, 0.2644], ["H", 0.8333, 0.0, 0.2644], ["H", 0.6667, 0.1667, 0.2644], ["H", 0.8333, 0.5, 0.2644], ["H", 0.0, 0.8333, 0.2644], ["H", 0.0, 0.3333, 0.2644], ["N", 0.6342, 0.635, 0.9136], ["O", 0.6543, 0.3473, 0.8568], ["O", 0.8462, 0.241, 0.8629], ["Al", 0.7181, 0.9249, 0.7226], ["Al", 0.8825, 0.2989, 0.9392], ["Al", 0.9631, 0.948, 0.8251], ["Al", 0.3449, 0.5477, 0.8345], ["O", 0.1539, 0.8411, 0.9645], ["N", 0.766, 0.0634, 0.7541], ["Si", 0.6137, 0.4298, 0.6761], ["Al", 0.6785, 0.0242, 0.6724], ["Al", 0.0576, 0.7634, 0.8753], ["N", 0.3363, 0.9713, 0.7036], ["Al", 0.8935, 0.6662, 0.7937], ["N", 0.1638, 0.3225, 0.6586], ["O", 0.5255, 0.0231, 0.6515], ["O", 0.7973, 0.4892, 0.8107], ["Al", 0.4815, 0.1246, 0.6825], ["Al", 0.7997, 0.7627, 0.892], ["N", 0.3688, 0.523, 0.6983], ["N", 0.5195, 0.4929, 0.7521], ["O", 0.6065, 0.0023, 0.8652], ["N", 0.2552, 0.8194, 0.8629], ["N", 0.4685, 0.0082, 0.9614], ["N", 0.9833, 0.9739, 0.6573], ["Al", 0.3931, 0.5683, 0.7378], ["O", 0.8305, 0.1858, 0.6515], ["O", 0.6598, 0.1584, 0.6984], ["O", 0.8893, 0.0554, 0.8127], ["O", 0.113, 0.936, 0.7555], ["O", 0.0286, 0.3881, 0.9105], ["O", 0.9524, 0.7484, 0.9085], ["Al", 0.8064, 0.3467, 0.788], ["N", 0.6942, 0.3551, 0.6552], ["Al", 0.0167, 0.7746, 0.7348], ["Al", 0.415, 0.1194, 0.7945], ["N", 0.7441, 0.1266, 0.9218], ["O", 0.8532, 0.6634, 0.7551], ["Al", 0.1892, 0.3951, 0.9238], ["Al", 0.3217, 0.3267, 0.6858], ["N", 0.965, 0.5657, 0.8615], ["N", 0.1705, 0.144, 0.7038], ["Al", 0.5806, 0.9712, 0.9378], ["Al", 0.7776, 0.0728, 0.885], ["O", 0.659, 0.8432, 0.6513], ["Al", 0.2147, 0.5149, 0.6741], ["N", 0.9909, 0.9915, 0.9605], ["O", 0.3859, 0.9365, 0.7807], ["O", 0.8859, 0.1724, 0.9665], ["Al", 0.5252, 0.678, 0.675], ["Al", 0.6552, 0.1674, 0.8454], ["Al", 0.3088, 0.0005, 0.9482], ["O", 0.4794, 0.8252, 0.9129], ["N", 0.0246, 0.5129, 0.6553], ["O", 0.959, 0.4547, 0.9631], ["O", 0.3569, 0.6638, 0.6515], ["Al", 0.2089, 0.1192, 0.7423], ["N", 0.6574, 0.8624, 0.9595], ["N", 0.017, 0.7958, 0.6956], ["O", 0.314, 0.1582, 0.9653], ["Al", 0.6978, 0.6221, 0.7324], ["Al", 0.463, 0.3009, 0.8476], ["O", 0.1763, 0.3228, 0.9621], ["O", 0.8401, 0.062, 0.6966], ["Al", 0.9998, 0.4146, 0.8709], ["N", 0.4766, 0.2914, 0.6969], ["O", 0.2993, 0.4408, 0.8021], ["O", 0.4605, 0.3013, 0.8082], ["Al", 0.5537, 0.3356, 0.7355], ["O", 0.3204, 0.1571, 0.8683], ["Al", 0.4915, 0.6816, 0.9389], ["O", 0.1663, 0.5008, 0.8495], ["Al", 0.8333, 0.0019, 0.9398], ["Al", 0.6652, 0.5421, 0.9456], ["Al", 0.3854, 0.3606, 0.7802], ["O", 0.1607, 0.2232, 0.9105], ["O", 0.6966, 0.3077, 0.7551], ["O", 0.9827, 0.382, 0.7853], ["O", 0.3551, 0.5317, 0.9133], ["O", 0.187, 0.003, 0.9209], ["O", 0.1793, 0.8391, 0.6502], ["Al", 0.1482, 0.0783, 0.8874], ["Al", 0.489, 0.5701, 0.8854], ["O", 0.3288, 0.6991, 0.8105], ["Al", 0.3808, 0.8336, 0.7147], ["O", 0.7134, 0.503, 0.707], ["O", 0.0752, 0.7161, 0.8061], ["O", 0.8584, 0.7909, 0.8075], ["O", 0.2059, 0.4833, 0.7488], ["Al", 0.1611, 0.1502, 0.9466], ["N", 0.8531, 0.9575, 0.8983], ["N", 0.5346, 0.5129, 0.6558], ["O", 0.7224, 0.1756, 0.8072], ["O", 0.8324, 0.6807, 0.6521], ["O", 0.5543, 0.8694, 0.6978], ["O", 0.2273, 0.0074, 0.8072], ["O", 0.326, 0.1327, 0.6532], ["O", 0.1909, 0.2376, 0.7682], ["Al", 0.0217, 0.139, 0.6804], ["O", 0.203, 0.6552, 0.6999], ["O", 0.4622, 0.6895, 0.8608], ["O", 0.4275, 0.444, 0.8559], ["N", 0.7413, 0.7726, 0.7058], ["O", 0.1189, 0.7015, 0.7505], ["O", 0.3452, 0.6601, 0.9633], ["O", 0.3979, 0.1926, 0.7576], ["Al", 0.1924, 0.988, 0.6819], ["Si", 0.7934, 0.5139, 0.8493], ["Al", 0.1352, 0.3647, 0.779], ["Al", 0.0899, 0.5357, 0.7319], ["Al", 0.4412, 0.8356, 0.8742], ["Al", 0.1648, 0.6625, 0.8336], ["O", 0.7586, 0.6371, 0.8604], ["Al", 0.7812, 0.2211, 0.7301], ["Al", 0.0863, 0.6901, 0.6746], ["O", 0.8379, 0.6805, 0.9636], ["Si", 0.8791, 0.8091, 0.6779], ["Si", 0.7542, 0.0421, 0.7919], ["O", 0.6638, 0.3852, 0.9613], ["O", 0.4701, 0.1013, 0.833], ["N", 0.0646, 0.9342, 0.8582], ["O", 0.5113, 0.5297, 0.9646], ["Al", 0.2729, 0.9933, 0.8457], ["Al", 0.8567, 0.3541, 0.6741], ["N", 0.9353, 0.3841, 0.713], ["Al", 0.1904, 0.8573, 0.7802], ["Al", 0.0004, 0.8309, 0.9441], ["O", 0.6012, 0.8941, 0.8007], ["N", 0.4408, 0.7566, 0.7488], ["Si", 0.4428, 0.8149, 0.784]]}, "structure_after_r2scan": {"lattice_angstrom": [[9.228, 5.328, 0.0], [-9.228, 5.328, 0.0], [0.0, 0.0, 44.524]], "sites_fractional": [["Si", 0.0077, 0.5034, 0.6161], ["Si", 0.1717, 0.8332, 0.6134], ["Si", 0.9972, 0.9918, 0.6178], ["Si", 0.1673, 0.3271, 0.6186], ["Si", 0.3403, 0.6658, 0.6144], ["Si", 0.3325, 0.1584, 0.6163], ["Si", 0.5079, 0.4986, 0.6171], ["Si", 0.6675, 0.8343, 0.6141], ["Si", 0.505, 0.0032, 0.6143], ["Si", 0.6735, 0.3363, 0.6164], ["Si", 0.8348, 0.6682, 0.6146], ["Si", 0.8362, 0.1712, 0.614], ["C", 0.1729, 0.6668, 0.601], ["C", 0.3372, 0.999, 0.6005], ["C", 0.1656, 0.1612, 0.6034], ["C", 0.3363, 0.4951, 0.6027], ["C", 0.5022, 0.8348, 0.6007], ["C", 0.5013, 0.3293, 0.6028], ["C", 0.6685, 0.6676, 0.6009], ["C", 0.8359, 0.0014, 0.6021], ["C", 0.6702, 0.1696, 0.6005], ["C", 0.8386, 0.5028, 0.6017], ["C", 0.0024, 0.8323, 0.601], ["C", 0.0054, 0.3348, 0.602], ["Si", 0.1675, 0.6663, 0.5588], ["Si", 0.3343, 0.0001, 0.5586], ["Si", 0.1661, 0.1657, 0.56], ["Si", 0.3335, 0.4981, 0.5598], ["Si", 0.5, 0.8336, 0.5586], ["Si", 0.4999, 0.3324, 0.5598], ["Si", 0.6665, 0.6665, 0.5589], ["Si", 0.8342, 0.0004, 0.5592], ["Si", 0.6671, 0.1676, 0.5587], ["Si", 0.8344, 0.5005, 0.5592], ["Si", 0.0001, 0.8335, 0.5589], ["Si", 0.0014, 0.3339, 0.5594], ["C", 0.1667, 0.5, 0.5449], ["C", 0.3333, 0.8333, 0.5449], ["C", 0.1667, 1.0, 0.5449], ["C", 0.3333, 0.3333, 0.5449], ["C", 0.5, 0.6667, 0.5449], ["C", 0.5, 0.1667, 0.5449], ["C", 0.6667, 0.5, 0.5449], ["C", 0.8333, 0.8333, 0.5449], ["C", 0.6667, 1.0, 0.5449], ["C", 0.8333, 0.3333, 0.5449], ["C", 0.0, 0.6667, 0.5449], ["C", 0.0, 0.1667, 0.5449], ["Si", 0.1667, 0.5, 0.5024], ["Si", 0.3333, 0.8333, 0.5024], ["Si", 0.1667, 1.0, 0.5024], ["Si", 0.3333, 0.3333, 0.5024], ["Si", 0.5, 0.6667, 0.5024], ["Si", 0.5, 0.1667, 0.5024], ["Si", 0.6667, 0.5, 0.5024], ["Si", 0.8333, 0.8333, 0.5024], ["Si", 0.6667, 1.0, 0.5024], ["Si", 0.8333, 0.3333, 0.5024], ["Si", 0.0, 0.6667, 0.5024], ["Si", 0.0, 0.1667, 0.5024], ["C", 0.1667, 0.6667, 0.4882], ["C", 0.3333, 0.0, 0.4882], ["C", 0.1667, 0.1667, 0.4882], ["C", 0.3333, 0.5, 0.4882], ["C", 0.5, 0.8333, 0.4882], ["C", 0.5, 0.3333, 0.4882], ["C", 0.6667, 0.6667, 0.4882], ["C", 0.8333, 0.0, 0.4882], ["C", 0.6667, 0.1667, 0.4882], ["C", 0.8333, 0.5, 0.4882], ["C", 0.0, 0.8333, 0.4882], ["C", 0.0, 0.3333, 0.4882], ["Si", 0.1667, 0.6667, 0.4458], ["Si", 0.3333, 0.0, 0.4458], ["Si", 0.1667, 0.1667, 0.4458], ["Si", 0.3333, 0.5, 0.4458], ["Si", 0.5, 0.8333, 0.4458], ["Si", 0.5, 0.3333, 0.4458], ["Si", 0.6667, 0.6667, 0.4458], ["Si", 0.8333, 0.0, 0.4458], ["Si", 0.6667, 0.1667, 0.4458], ["Si", 0.8333, 0.5, 0.4458], ["Si", 0.0, 0.8333, 0.4458], ["Si", 0.0, 0.3333, 0.4458], ["C", 1.0, 0.5, 0.4318], ["C", 0.1667, 0.8333, 0.4318], ["C", 0.0, 0.0, 0.4318], ["C", 0.1667, 0.3333, 0.4318], ["C", 0.3333, 0.6667, 0.4318], ["C", 0.3333, 0.1667, 0.4318], ["C", 0.5, 0.5, 0.4318], ["C", 0.6667, 0.8333, 0.4318], ["C", 0.5, 1.0, 0.4318], ["C", 0.6667, 0.3333, 0.4318], ["C", 0.8333, 0.6667, 0.4318], ["C", 0.8333, 0.1667, 0.4318], ["Si", 1.0, 0.5, 0.3893], ["Si", 0.1667, 0.8333, 0.3893], ["Si", 0.0, 0.0, 0.3893], ["Si", 0.1667, 0.3333, 0.3893], ["Si", 0.3333, 0.6667, 0.3893], ["Si", 0.3333, 0.1667, 0.3893], ["Si", 0.5, 0.5, 0.3893], ["Si", 0.6667, 0.8333, 0.3893], ["Si", 0.5, 1.0, 0.3893], ["Si", 0.6667, 0.3333, 0.3893], ["Si", 0.8333, 0.6667, 0.3893], ["Si", 0.8333, 0.1667, 0.3893], ["C", 0.1667, 0.6667, 0.3751], ["C", 0.3333, 0.0, 0.3751], ["C", 0.1667, 0.1667, 0.3751], ["C", 0.3333, 0.5, 0.3751], ["C", 0.5, 0.8333, 0.3751], ["C", 0.5, 0.3333, 0.3751], ["C", 0.6667, 0.6667, 0.3751], ["C", 0.8333, 0.0, 0.3751], ["C", 0.6667, 0.1667, 0.3751], ["C", 0.8333, 0.5, 0.3751], ["C", 0.0, 0.8333, 0.3751], ["C", 0.0, 0.3333, 0.3751], ["H", 0.1667, 0.6667, 0.3511], ["H", 0.3333, 0.0, 0.3511], ["H", 0.1667, 0.1667, 0.3511], ["H", 0.3333, 0.5, 0.3511], ["H", 0.5, 0.8333, 0.3511], ["H", 0.5, 0.3333, 0.3511], ["H", 0.6667, 0.6667, 0.3511], ["H", 0.8333, 0.0, 0.3511], ["H", 0.6667, 0.1667, 0.3511], ["H", 0.8333, 0.5, 0.3511], ["H", 0.0, 0.8333, 0.3511], ["H", 0.0, 0.3333, 0.3511], ["Si", 0.989, 0.4905, 0.9984], ["Si", 0.1608, 0.8294, 0.0021], ["Si", 0.992, 0.9963, 0.0001], ["Si", 0.1661, 0.3346, 0.0001], ["Si", 0.3319, 0.6665, 0.9989], ["Si", 0.3293, 0.1676, 0.0025], ["Si", 0.497, 0.5049, 0.0012], ["Si", 0.6602, 0.8391, 0.9981], ["Si", 0.4928, 0.0015, 0.9986], ["Si", 0.6638, 0.3421, 0.997], ["Si", 0.8306, 0.6684, 0.0015], ["Si", 0.8394, 0.1672, 0.0015], ["C", 0.1607, 0.6615, 0.0123], ["C", 0.328, 0.9996, 0.0149], ["C", 0.161, 0.1657, 0.0141], ["C", 0.3299, 0.4999, 0.0144], ["C", 0.4951, 0.8356, 0.0139], ["C", 0.4968, 0.3351, 0.0137], ["C", 0.665, 0.6715, 0.014], ["C", 0.8289, 0.9973, 0.0148], ["C", 0.6672, 0.1713, 0.0109], ["C", 0.8299, 0.5011, 0.0139], ["C", 0.9967, 0.8331, 0.0148], ["C", 0.0017, 0.3352, 0.0149], ["Si", 0.1655, 0.665, 0.0559], ["Si", 0.3327, 0.9995, 0.057], ["Si", 0.165, 0.1664, 0.0567], ["Si", 0.3325, 0.4998, 0.0566], ["Si", 0.4994, 0.8338, 0.056], ["Si", 0.5001, 0.3338, 0.0564], ["Si", 0.6664, 0.6682, 0.0564], ["Si", 0.8321, 0.9988, 0.0568], ["Si", 0.6669, 0.1679, 0.0553], ["Si", 0.8326, 0.4997, 0.0563], ["Si", 0.9991, 0.8333, 0.0571], ["Si", 0.001, 0.3343, 0.0568], ["C", 0.1667, 0.5, 0.0706], ["C", 0.3333, 0.8333, 0.0706], ["C", 0.1667, 1.0, 0.0706], ["C", 0.3333, 0.3333, 0.0706], ["C", 0.5, 0.6667, 0.0706], ["C", 0.5, 0.1667, 0.0706], ["C", 0.6667, 0.5, 0.0706], ["C", 0.8333, 0.8333, 0.0706], ["C", 0.6667, 1.0, 0.0706], ["C", 0.8333, 0.3333, 0.0706], ["C", 0.0, 0.6667, 0.0706], ["C", 0.0, 0.1667, 0.0706], ["Si", 0.1667, 0.5, 0.1131], ["Si", 0.3333, 0.8333, 0.1131], ["Si", 0.1667, 1.0, 0.1131], ["Si", 0.3333, 0.3333, 0.1131], ["Si", 0.5, 0.6667, 0.1131], ["Si", 0.5, 0.1667, 0.1131], ["Si", 0.6667, 0.5, 0.1131], ["Si", 0.8333, 0.8333, 0.1131], ["Si", 0.6667, 1.0, 0.1131], ["Si", 0.8333, 0.3333, 0.1131], ["Si", 0.0, 0.6667, 0.1131], ["Si", 0.0, 0.1667, 0.1131], ["C", 0.1667, 0.6667, 0.1273], ["C", 0.3333, 0.0, 0.1273], ["C", 0.1667, 0.1667, 0.1273], ["C", 0.3333, 0.5, 0.1273], ["C", 0.5, 0.8333, 0.1273], ["C", 0.5, 0.3333, 0.1273], ["C", 0.6667, 0.6667, 0.1273], ["C", 0.8333, 0.0, 0.1273], ["C", 0.6667, 0.1667, 0.1273], ["C", 0.8333, 0.5, 0.1273], ["C", 0.0, 0.8333, 0.1273], ["C", 0.0, 0.3333, 0.1273], ["Si", 0.1667, 0.6667, 0.1697], ["Si", 0.3333, 0.0, 0.1697], ["Si", 0.1667, 0.1667, 0.1697], ["Si", 0.3333, 0.5, 0.1697], ["Si", 0.5, 0.8333, 0.1697], ["Si", 0.5, 0.3333, 0.1697], ["Si", 0.6667, 0.6667, 0.1697], ["Si", 0.8333, 0.0, 0.1697], ["Si", 0.6667, 0.1667, 0.1697], ["Si", 0.8333, 0.5, 0.1697], ["Si", 0.0, 0.8333, 0.1697], ["Si", 0.0, 0.3333, 0.1697], ["C", 1.0, 0.5, 0.1837], ["C", 0.1667, 0.8333, 0.1837], ["C", 0.0, 0.0, 0.1837], ["C", 0.1667, 0.3333, 0.1837], ["C", 0.3333, 0.6667, 0.1837], ["C", 0.3333, 0.1667, 0.1837], ["C", 0.5, 0.5, 0.1837], ["C", 0.6667, 0.8333, 0.1837], ["C", 0.5, 1.0, 0.1837], ["C", 0.6667, 0.3333, 0.1837], ["C", 0.8333, 0.6667, 0.1837], ["C", 0.8333, 0.1667, 0.1837], ["Si", 1.0, 0.5, 0.2262], ["Si", 0.1667, 0.8333, 0.2262], ["Si", 0.0, 0.0, 0.2262], ["Si", 0.1667, 0.3333, 0.2262], ["Si", 0.3333, 0.6667, 0.2262], ["Si", 0.3333, 0.1667, 0.2262], ["Si", 0.5, 0.5, 0.2262], ["Si", 0.6667, 0.8333, 0.2262], ["Si", 0.5, 1.0, 0.2262], ["Si", 0.6667, 0.3333, 0.2262], ["Si", 0.8333, 0.6667, 0.2262], ["Si", 0.8333, 0.1667, 0.2262], ["C", 0.1667, 0.6667, 0.2404], ["C", 0.3333, 0.0, 0.2404], ["C", 0.1667, 0.1667, 0.2404], ["C", 0.3333, 0.5, 0.2404], ["C", 0.5, 0.8333, 0.2404], ["C", 0.5, 0.3333, 0.2404], ["C", 0.6667, 0.6667, 0.2404], ["C", 0.8333, 0.0, 0.2404], ["C", 0.6667, 0.1667, 0.2404], ["C", 0.8333, 0.5, 0.2404], ["C", 0.0, 0.8333, 0.2404], ["C", 0.0, 0.3333, 0.2404], ["H", 0.1667, 0.6667, 0.2644], ["H", 0.3333, 0.0, 0.2644], ["H", 0.1667, 0.1667, 0.2644], ["H", 0.3333, 0.5, 0.2644], ["H", 0.5, 0.8333, 0.2644], ["H", 0.5, 0.3333, 0.2644], ["H", 0.6667, 0.6667, 0.2644], ["H", 0.8333, 0.0, 0.2644], ["H", 0.6667, 0.1667, 0.2644], ["H", 0.8333, 0.5, 0.2644], ["H", 0.0, 0.8333, 0.2644], ["H", 0.0, 0.3333, 0.2644], ["N", 0.6311, 0.6273, 0.9132], ["O", 0.6513, 0.3382, 0.8566], ["O", 0.842, 0.2314, 0.8624], ["Al", 0.7143, 0.9175, 0.7226], ["Al", 0.8786, 0.2922, 0.939], ["Al", 0.956, 0.938, 0.8254], ["Al", 0.3408, 0.5381, 0.8345], ["O", 0.1511, 0.8362, 0.9643], ["N", 0.7618, 0.0557, 0.7538], ["Si", 0.6107, 0.4235, 0.6758], ["Al", 0.6758, 0.0179, 0.6722], ["Al", 0.054, 0.7541, 0.8752], ["N", 0.3323, 0.9631, 0.7028], ["Al", 0.889, 0.6581, 0.7937], ["N", 0.1615, 0.3171, 0.6585], ["O", 0.5243, 0.0193, 0.6513], ["O", 0.7938, 0.4807, 0.8106], ["Al", 0.4793, 0.1175, 0.6825], ["Al", 0.7969, 0.7548, 0.8919], ["N", 0.3661, 0.5167, 0.698], ["N", 0.5158, 0.4843, 0.7516], ["O", 0.6026, 0.9927, 0.8649], ["N", 0.251, 0.81, 0.8628], ["N", 0.4663, 0.0037, 0.9609], ["N", 0.9837, 0.9699, 0.6572], ["Al", 0.3909, 0.5609, 0.7376], ["O", 0.8281, 0.1809, 0.6513], ["O", 0.657, 0.151, 0.6983], ["O", 0.885, 0.0473, 0.8124], ["O", 0.1088, 0.928, 0.7554], ["O", 0.0244, 0.3797, 0.9101], ["O", 0.9501, 0.7407, 0.9085], ["Al", 0.8023, 0.3386, 0.7876], ["N", 0.6919, 0.3494, 0.655], ["Al", 0.0123, 0.7669, 0.7347], ["Al", 0.412, 0.1108, 0.7944], ["N", 0.7412, 0.1185, 0.9215], ["O", 0.8491, 0.655, 0.7551], ["Al", 0.1853, 0.3887, 0.9238], ["Al", 0.3189, 0.3202, 0.6856], ["N", 0.9622, 0.5565, 0.8612], ["N", 0.1678, 0.1378, 0.7036], ["Al", 0.5774, 0.9639, 0.9376], ["Al", 0.7734, 0.0633, 0.8849], ["O", 0.6576, 0.8398, 0.6511], ["Al", 0.2119, 0.5089, 0.6741], ["N", 0.9887, 0.9869, 0.9603], ["O", 0.3827, 0.9284, 0.7802], ["O", 0.8846, 0.1676, 0.9662], ["Al", 0.5217, 0.6736, 0.6749], ["Al", 0.6514, 0.1575, 0.845], ["Al", 0.3057, 0.995, 0.9482], ["O", 0.4769, 0.8179, 0.9127], ["N", 0.0243, 0.5096, 0.6551], ["O", 0.9563, 0.4488, 0.9628], ["O", 0.3543, 0.6582, 0.6514], ["Al", 0.2047, 0.111, 0.7422], ["N", 0.6543, 0.8565, 0.9592], ["N", 0.0143, 0.7897, 0.6955], ["O", 0.3116, 0.1535, 0.9649], ["Al", 0.6948, 0.6144, 0.7322], ["Al", 0.4596, 0.2916, 0.8475], ["O", 0.1747, 0.3182, 0.9619], ["O", 0.8367, 0.0549, 0.6965], ["Al", 0.9958, 0.4048, 0.8705], ["N", 0.474, 0.285, 0.6966], ["O", 0.2972, 0.433, 0.8019], ["O", 0.4568, 0.2923, 0.808], ["Al", 0.5504, 0.3281, 0.7352], ["O", 0.316, 0.1482, 0.868], ["Al", 0.4881, 0.6746, 0.9391], ["O", 0.1609, 0.4898, 0.8487], ["Al", 0.8306, 0.9966, 0.9397], ["Al", 0.6633, 0.5376, 0.9455], ["Al", 0.3821, 0.3513, 0.78], ["O", 0.1581, 0.2169, 0.9102], ["O", 0.6937, 0.3008, 0.7546], ["O", 0.9785, 0.3731, 0.7844], ["O", 0.3516, 0.5241, 0.9134], ["O", 0.1843, 0.9964, 0.9207], ["O", 0.1756, 0.8346, 0.6501], ["Al", 0.145, 0.0704, 0.8872], ["Al", 0.4842, 0.561, 0.8854], ["O", 0.3252, 0.691, 0.8102], ["Al", 0.3775, 0.8268, 0.7147], ["O", 0.7107, 0.4975, 0.7066], ["O", 0.0712, 0.7076, 0.8059], ["O", 0.8527, 0.7822, 0.8074], ["O", 0.2039, 0.4765, 0.7487], ["Al", 0.1588, 0.1452, 0.9463], ["N", 0.8484, 0.9482, 0.8983], ["N", 0.5329, 0.5081, 0.6556], ["O", 0.7176, 0.1676, 0.8068], ["O", 0.831, 0.6779, 0.6517], ["O", 0.5502, 0.8612, 0.6974], ["O", 0.2253, 0.9986, 0.807], ["O", 0.3228, 0.1289, 0.653], ["O", 0.1877, 0.23, 0.768], ["Al", 0.0191, 0.1339, 0.6805], ["O", 0.2009, 0.6486, 0.7001], ["O", 0.456, 0.6794, 0.8608], ["O", 0.4241, 0.4351, 0.8559], ["N", 0.7393, 0.7666, 0.7057], ["O", 0.1142, 0.693, 0.7503], ["O", 0.3425, 0.6562, 0.9631], ["O", 0.3941, 0.1849, 0.7575], ["Al", 0.1888, 0.9827, 0.6813], ["Si", 0.7906, 0.5051, 0.8492], ["Al", 0.1328, 0.3575, 0.7787], ["Al", 0.0868, 0.5277, 0.732], ["Al", 0.4367, 0.8266, 0.8741], ["Al", 0.1607, 0.6531, 0.8334], ["O", 0.7577, 0.6297, 0.8601], ["Al", 0.78, 0.2134, 0.7297], ["Al", 0.0869, 0.6863, 0.6747], ["O", 0.8356, 0.6776, 0.9635], ["Si", 0.8775, 0.8043, 0.6777], ["Si", 0.7501, 0.0344, 0.7916], ["O", 0.6617, 0.3804, 0.9608], ["O", 0.4662, 0.0924, 0.833], ["N", 0.0608, 0.9248, 0.858], ["O", 0.5101, 0.5271, 0.9645], ["Al", 0.2687, 0.9841, 0.8455], ["Al", 0.8556, 0.3496, 0.6738], ["N", 0.9347, 0.376, 0.7126], ["Al", 0.1869, 0.8492, 0.78], ["Al", 0.9982, 0.8262, 0.944], ["O", 0.5978, 0.8862, 0.8005], ["N", 0.4395, 0.7497, 0.7486], ["Si", 0.4395, 0.8069, 0.7838]]}, "definitions": "The barrier for holes is the channel's valence edge less the insulator's, and that for electrons is the insulator's conduction edge less the channel's. By our own rule, the glass's valence edge passes over one filled level for every 20 anions, which in oxides usually puts it 0.2 to 0.7 eV under the highest, and with nitrogen can put it further. Its conduction edge passes over up to as many empty levels that are spread over fewer than ten atoms.", "run_times": ["r²SCAN and HSE06 on the channel's crystal (8 atoms): 8 s on 16 vCPUs (Intel Xeon).", "melt, quench and vibrations of the glass with PET-MAD, 6 runs (129 atoms): 1,399 to 3,285 s each on 4 vCPUs (AMD EPYC, Intel Xeon).", "r²SCAN relaxation of the glass in the DFT code, 6 runs (129 atoms): 130 to 382 s each on 16 vCPUs (Intel Xeon).", "levels of the glass in the DFT code, once with HSE06 and twice with dielectric-dependent PBE0, 6 runs (129 atoms): 133 to 316 s each on 16 vCPUs (AMD EPYC, Intel Xeon).", "melt and quench of the insulator on the channel with PET-MAD, 10 runs (298 atoms): 818 to 1,655 s each on 16 vCPUs (AMD EPYC, Intel Xeon).", "r²SCAN relaxation of the stack in the DFT code, 10 runs (394 atoms): 141 to 521 s each on 16 vCPUs (AMD EPYC, Intel Xeon)."]}